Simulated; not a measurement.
{"material": "amorphous Ti₉₂Nb₈ oxide", "family": "optical oxide films and glasses", "design": {"base": "Ti", "second": "Nb", "second_percent": 8, "third": null, "third_percent": 0, "fourth": null, "fourth_percent": 0}, "nominal_atomic_percent": {"Nb": 2.63, "O": 67.11, "Ti": 30.26}, "method": "One cell of this glass, which learned potentials quenched from the melt and DFT then relaxed. One cell's values scatter about the glass's. Springs kept the hot anions from pairing. So fast a quench leaves more disorder than a real glass has, and the composition may really crystallise or unmix. VASP then calculated the cells in r²SCAN+rVV10 at one k-point, without spin. A cell counts as relaxed if no force is over 0.15 eV/Å. A learned potential proposes how the ions follow a strain or a field, and directions in which it slides are pinned. That can leave one cell's modulus a fifth too high. The moduli are Voigt's averages, an upper bound. Neighbours are counted within 1.32 times the cation's usual distance to its three nearest anions, and their means are over the cations. The mean bond length averages each kind of bond's median. The formation energy is from the elements' crystals and molecules, whose runs had their own cutoff and k-meshes, with no correction. The electrons' responses are plain r²SCAN's. The spectrum is of independent electrons on a finer mesh, with the empty bands raised by HSE06's shift. Tauc's line is fitted where α is 30,000 to 200,000 per cm, and no gap is given where it ends well below the cells' lowest transitions. The index is at 633 nm, from ε∞ in a finite field, with that spectrum's dispersion.", "check_against_measurements": {"summary": "Against measurements on dense films and bulk glasses of oxides and oxynitrides, this method's mean error, and its root-mean-square error in a change, were: density 1% low and 5% (45 cases); Young's modulus 18% low and 21% (29 cases); index 1% high and 3% (34 cases); dielectric constant κ 3% low and 37% (76 cases); Tauc gap 13% low and 23% (31 cases, and 1 with no value). Over amorphous materials of all sorts, they were 1% high and 2% for 50 bond lengths, and 1% high and 13% for 53 coordination numbers. No formation energy or thermal conductivity was compared.", "properties": {"density": {"bar": "met", "least_change_taken_as_resolved": "12%"}, "Young's modulus": {"bar": "missed, with an error in a change of 21% (23% among films), against a bar of 11% and 64% for predicting no change", "least_change_taken_as_resolved": "26%"}, "refractive index": {"bar": "missed, with an error in a change of 4.1% among films, against a bar of 3.5% and 19% for predicting no change", "least_change_taken_as_resolved": "7%"}, "dielectric constant κ": {"bar": "missed, with an error in a change of 37% (45% among films), against a bar of 15% and 90% for predicting no change", "least_change_taken_as_resolved": "57%"}, "Tauc gap": {"bar": "missed, with an error in a change of 23%, against a bar of 9% and 39% for predicting no change", "least_change_taken_as_resolved": "26%"}, "mean bond length": {"bar": "missed, with an error in a change of 2.7% among films, against a bar of 2% and 22% for predicting no change", "least_change_taken_as_resolved": "4%"}, "mean coordination number": {"bar": "missed, with an error in a change of 13% (15% among films), against a bar of 10% and 69% for predicting no change", "least_change_taken_as_resolved": "17%"}}}, "atoms_in_the_cell": {"Nb": 4, "O": 68, "Ti": 29}, "density_g_per_cm3": 4.087, "youngs_modulus_gpa": 95.105, "mean_coordination": 5.636, "mean_bond_length_angstrom": 1.94, "formation_energy_ev_per_atom": -3.22, "static_dielectric_constant": 29.014, "refractive_index": 2.426, "tauc_gap_ev": 4.023, "bulk_modulus_gpa": 93.613, "shear_modulus_gpa": 35.736, "electronic_dielectric_constant": 5.527, "hse06_gap_between_levels_at_gamma_ev": 4.063, "failures": [], "structure_from_the_learned_potential": {"cubic_cell_side_angstrom": 10.483, "positions_angstrom": {"Nb": [[9.309, 8.884, 1.579], [2.437, 3.847, 2.734], [7.195, 5.084, 3.201], [9.811, 0.993, 9.936]], "O": [[9.345, 2.37, 0.719], [0.864, 5.052, 8.227], [4.03, 7.373, 2.676], [9.599, 7.984, 3.14], [3.947, 6.296, 0.01], [7.284, 1.141, 6.417], [8.679, 5.876, 1.622], [2.897, 9.237, 8.595], [7.471, 6.427, 6.869], [6.093, 0.09, 8.88], [10.359, 0.039, 1.49], [1.348, 6.9, 4.07], [8.51, 2.704, 5.188], [2.649, 5.822, 6.262], [6.752, 1.075, 0.808], [4.59, 0.144, 6.532], [0.157, 4.747, 0.093], [2.782, 8.652, 0.429], [3.845, 8.444, 5.059], [0.093, 8.085, 0.455], [2.181, 5.347, 1.495], [8.851, 5.156, 4.1], [6.379, 7.179, 9.408], [6.161, 4.114, 4.412], [3.495, 5.222, 3.703], [0.229, 2.653, 6.273], [2.009, 2.066, 2.093], [5.637, 2.802, 9.876], [5.457, 9.338, 2.996], [5.155, 9.14, 0.046], [4.087, 2.173, 4.766], [0.454, 2.525, 9.133], [4.089, 3.782, 1.884], [5.104, 6.466, 5.496], [6.09, 5.626, 1.425], [9.045, 6.532, 9.033], [1.902, 0.543, 7.052], [4.696, 8.048, 7.658], [9.791, 0.647, 7.823], [8.816, 3.915, 7.587], [6.822, 6.881, 3.578], [7.974, 4.494, 10.088], [2.702, 2.986, 7.267], [7.639, 8.097, 0.849], [10.015, 1.724, 3.535], [2.934, 3.992, 9.585], [6.574, 1.402, 3.937], [2.255, 9.709, 2.689], [1.63, 0.672, 4.584], [2.081, 7.019, 9.141], [10.436, 8.688, 8.16], [3.612, 1.493, 9.309], [1.802, 3.412, 4.644], [0.14, 5.127, 5.577], [8.051, 10.258, 2.77], [4.442, 0.564, 1.529], [0.275, 4.1, 2.782], [7.623, 8.955, 7.921], [5.426, 2.874, 7.035], [6.589, 9.014, 5.547], [4.954, 5.129, 8.165], [7.687, 3.547, 2.019], [8.19, 1.956, 9.075], [9.495, 10.321, 5.356], [1.664, 8.758, 6.14], [8.621, 9.974, 10.184], [9.689, 7.748, 5.918], [1.101, 0.179, 9.686]], "Ti": [[9.514, 4.208, 1.462], [2.461, 1.858, 5.583], [1.118, 0.699, 2.787], [10.119, 3.496, 4.628], [8.733, 7.553, 7.497], [8.555, 0.898, 4.28], [1.906, 1.611, 8.614], [6.265, 0.395, 2.497], [3.713, 9.175, 1.908], [10.113, 6.721, 4.488], [5.761, 2.54, 5.305], [6.324, 10.219, 6.981], [5.038, 0.89, 10.285], [9.617, 4.798, 8.919], [1.232, 8.619, 9.561], [3.322, 9.28, 6.772], [8.948, 2.166, 7.078], [4.453, 3.439, 8.486], [5.678, 6.478, 7.185], [6.956, 9.027, 9.728], [4.172, 5.751, 1.744], [7.381, 6.227, 0.24], [7.407, 2.718, 0.071], [1.988, 5.368, 10.048], [3.054, 6.726, 4.709], [4.009, 7.934, 9.542], [5.653, 8.055, 4.402], [1.53, 4.496, 6.628], [0.273, 9.781, 6.632]]}}, "structure_relaxed_by_dft": {"cubic_cell_side_angstrom": 10.499, "positions_angstrom": {"Nb": [[9.316, 8.897, 1.575], [2.435, 3.84, 2.75], [7.199, 5.084, 3.207], [9.82, 1.014, 9.982]], "O": [[9.375, 2.394, 0.748], [0.87, 5.056, 8.25], [4.013, 7.373, 2.696], [9.625, 7.995, 3.132], [3.954, 6.314, 0.006], [7.278, 1.157, 6.444], [8.678, 5.877, 1.628], [2.899, 9.262, 8.609], [7.489, 6.443, 6.882], [6.106, 0.097, 8.891], [10.378, 0.045, 1.489], [1.349, 6.907, 4.09], [8.538, 2.696, 5.191], [2.649, 5.826, 6.26], [6.748, 1.099, 0.815], [4.606, 0.136, 6.549], [0.152, 4.766, 0.097], [2.785, 8.681, 0.434], [3.857, 8.452, 5.07], [0.085, 8.101, 0.44], [2.189, 5.351, 1.494], [8.877, 5.127, 4.075], [6.403, 7.184, 9.422], [6.167, 4.1, 4.415], [3.498, 5.215, 3.708], [0.238, 2.668, 6.28], [2.018, 2.057, 2.12], [5.654, 2.809, 9.872], [5.46, 9.339, 3.008], [5.172, 9.156, 0.033], [4.064, 2.173, 4.745], [0.464, 2.525, 9.182], [4.094, 3.795, 1.872], [5.118, 6.47, 5.508], [6.09, 5.634, 1.439], [9.09, 6.547, 9.018], [1.907, 0.554, 7.061], [4.697, 8.048, 7.682], [9.82, 0.664, 7.834], [8.842, 3.909, 7.603], [6.841, 6.881, 3.591], [7.975, 4.52, 10.088], [2.695, 2.992, 7.272], [7.656, 8.098, 0.843], [10.028, 1.729, 3.523], [2.952, 4.017, 9.587], [6.586, 1.396, 3.939], [2.272, 9.733, 2.719], [1.592, 0.668, 4.616], [2.087, 7.043, 9.154], [10.463, 8.716, 8.157], [3.624, 1.505, 9.314], [1.805, 3.425, 4.663], [0.132, 5.13, 5.588], [8.062, 10.269, 2.755], [4.45, 0.54, 1.523], [0.312, 4.114, 2.79], [7.638, 8.964, 7.937], [5.4, 2.871, 7.025], [6.618, 9.023, 5.554], [4.968, 5.132, 8.17], [7.679, 3.553, 2.002], [8.223, 1.968, 9.122], [9.503, 10.354, 5.36], [1.672, 8.782, 6.155], [8.619, 10.006, 10.206], [9.712, 7.756, 5.908], [1.095, 0.172, 9.703]], "Ti": [[9.55, 4.223, 1.473], [2.448, 1.866, 5.594], [1.12, 0.689, 2.809], [10.143, 3.509, 4.639], [8.758, 7.566, 7.491], [8.574, 0.91, 4.268], [1.91, 1.597, 8.639], [6.273, 0.379, 2.498], [3.72, 9.179, 1.921], [10.121, 6.72, 4.482], [5.743, 2.526, 5.296], [6.338, 10.231, 6.998], [5.057, 0.892, 10.297], [9.634, 4.81, 8.933], [1.222, 8.645, 9.571], [3.333, 9.284, 6.788], [8.957, 2.159, 7.09], [4.454, 3.436, 8.491], [5.693, 6.48, 7.201], [6.971, 9.038, 9.74], [4.152, 5.744, 1.75], [7.366, 6.231, 0.252], [7.405, 2.758, 0.097], [1.997, 5.388, 10.06], [3.065, 6.738, 4.707], [4.003, 7.948, 9.558], [5.678, 8.059, 4.421], [1.534, 4.504, 6.648], [0.282, 9.826, 6.633]]}}, "run_times": ["melt and quench on the learned potential PET-MAD-S 1.6, 6 runs (100 to 101 atoms): 7,692 to 8,752 s each on 4 vCPUs (AMD EPYC).", "r²SCAN+rVV10 relaxation in VASP, 6 runs (100 to 101 atoms): 389 to 8,780 s each on 16 vCPUs (AMD EPYC, Intel Xeon).", "r²SCAN response to a field in VASP, 4 runs (100 to 101 atoms): 1,109 to 1,832 s each on 16 vCPUs (AMD EPYC, Intel Xeon).", "r²SCAN+rVV10 force constants in VASP, 4 runs (100 to 101 atoms): 768 to 2,057 s each on 16 vCPUs (AMD EPYC, Intel Xeon).", "r²SCAN+rVV10 elastic constants in VASP, 6 runs (100 to 101 atoms): 2,105 to 4,364 s each on 16 vCPUs (AMD EPYC, Intel Xeon).", "HSE06 levels in VASP, 4 runs (100 to 101 atoms): 173 to 356 s each on 16 vCPUs (AMD EPYC, Intel Xeon).", "r²SCAN optical spectrum in VASP, 4 runs (100 to 101 atoms): 622 to 1,093 s each on 16 vCPUs (AMD EPYC, Intel Xeon)."]}